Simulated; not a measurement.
{"film": "phosphosilicate glass with one P to eight Si", "guest": "Sn", "charge": "0", "method": "Plane-wave PAW DFT in our DFT code, at Γ, in fixed periodic cells with one added atom of the guest. Many starts were proposed by a learned potential, and r²SCAN found every structure here, with a cutoff of 330 eV, coarse grids and a held total spin. Energies are single points at those structures, with a free spin and the program's search for lower electronic states, in r²SCAN, r²SCAN+rVV10 and PBEsol at 570 eV, and in HSE06 and DD-PBE0 at 510 eV. (The cutoffs are smooth, and the program's warnings quote their upper ends, 10% higher.) Another method may prefer another site, spin or path than r²SCAN's. DD-PBE0 is PBE0 with 1/ε∞ of exact exchange, here 0.46. A full shell with a wide gap was tested for a magnetic state only in r²SCAN. There is no spin–orbit coupling, and no thermal or zero-point term. A cell's highest filled and lowest empty Kohn–Sham levels are given where they lie at the guest, shifted for its images, which can put them outside the gap.", "cells": "The film is modelled by 5 periodic cells, with no surface, which were chosen from 12 for a low energy and a wide gap. Each was built from chosen groups, with no dangling bond, by Wooten, Winer and Weaire's bond switching on our own rough springs, at a chosen 2.2 g/cm³, so its chemistry is assumed, and a deposited film has more defects. The learned potential PET-MAD-S 1.6 then relaxed each, with or without a brief anneal, and kept whichever of 50 or more local disturbances lowered it, and r²SCAN+rVV10 relaxed it to zero stress. This record uses 3 of them.", "check_against_measurements": "This film and charge haven't been checked. In the method's main check, which it missed, singly charged ions' barriers in SiO₂ and As₂Se₃ were about a quarter too low. Six looser comparisons were from 56% too low to 31% too high, and four disputed or doubtful measurements were missed by factors of 2 to 9.", "known_errors": "Cells' barriers scatter by a median 21% of their mean. A missed chain leaves a barrier too high, and a missed site too low. Searched twice as hard from another seed, 11 barriers under 2.8 eV moved by a mean of 7% (37% at worst). Higher ones are usually too high: 11 moved by a mean of 12% (39% at worst), mostly downwards. The RPA, at r²SCAN's structures, differed from 113 full shells' barriers by a mean of 4%, and VASP's r²SCAN from 14 barriers by 1%. In cells four times as large, 9 barriers at charge +1 moved by a mean of 1.4%, and 3 other saddles weren't found again. Real films have rarer and deeper traps, and other defects, than a few small cells do.", "film_alone": {"atoms_in_a_cell": {"Si": 32, "P": 4, "O": 74}, "density_g_per_cm3": 2.31, "r²SCAN_permittivity_at_Γ_as_a_median_of_three_cells": {"static": 4.0, "optical": 2.19}, "gap_at_Γ_eV": {"r²SCAN": 6.0, "r²SCAN+rVV10": 5.88, "PBEsol": 5.3, "HSE06": 7.1, "DD-PBE0": 10.04}}, "definitions": "A cell's barrier is the highest top on the lowest chain of hops found that takes the guest from its lowest site to a site at least 10 Å away, and counts from the lowest site. The search, in r²SCAN, pulled the guest from the low sites in many directions, ran elastic bands between some of them, converged the saddles that mattered, and relaxed to both sides of each. The other methods were run only at the first site and r²SCAN's one or two highest tops, so they can miss their own highest. It's that atom's own barrier, with no field and no other defect. The charge is the whole cell's, and the barrier has no correction for its images. The film's strain energy is that of its atoms as they stand, with the guest taken away, over the untouched film. Its lasting change compares the last site with the first, each emptied and relaxed. Two of the film's atoms count as bonded up to 0.33 Å over their covalent radii's sum, unless both are Si, Ge, B or P and they share two or more N, O or C neighbours. A bond is listed as broken or made only if their distance also changes by over 0.5 Å, and a metal's contacts with metals, Si or Ge aren't listed.", "this_charge's_mean_energy_over_the_stablest_at_mid-gap_eV": {"r²SCAN": 0.0, "HSE06": 0.0}, "mean_barrier_eV": {"r²SCAN": 3.26, "r²SCAN+rVV10": 3.25, "PBEsol": 3.0, "HSE06": 3.21, "DD-PBE0": 3.36}, "methods_spread_percent_of_r²SCAN's": 11, "methods_agree_on_the_cells'_order": false, "rates": {"about": "log₁₀ of the rate a second of such a move, from each method's mean barrier, with an assumed prefactor of 10¹³ a second, no field, and the film and the charge unchanged. An error of 0.2 eV is 1.5 powers of ten at 400 °C.", "100 °C": {"r²SCAN": -31.0, "r²SCAN+rVV10": -30.9, "PBEsol": -27.5, "HSE06": -30.4, "DD-PBE0": -32.4, "r²SCAN's_slowest_and_fastest_cells": [-34.0, -28.4]}, "400 °C": {"r²SCAN": -11.4, "r²SCAN+rVV10": -11.3, "PBEsol": -9.5, "HSE06": -11.0, "DD-PBE0": -12.2, "r²SCAN's_slowest_and_fastest_cells": [-13.1, -9.9]}}, "by_cell": {"cell 1": {"search": "10 paths that a learned potential proposed, 291 pulls (32 of them drawing together atoms of the film that had lost a bond) and 9 bands met 157 sites and 44 converged saddles, in 13,347 force calls, of which the last 7,597 gained little or nothing.", "barrier_eV": {"r²SCAN": 3.48, "r²SCAN+rVV10": 3.47, "PBEsol": 3.49, "HSE06": 3.4, "DD-PBE0": 3.41}, "r²SCAN": {"lowest_site": {"film's_bonds_changed": {"broken": {"P–O": 1}}, "neighbours_Å": "O 2.04, O 2.08, O 2.19", "guest's_Bader_charge_e": 1.5, "cell's_moment_μB": 0, "highest_filled_level": {"over_the_film's_valence_edge_eV": 1.49, "share_on_the_guest": 0.15}, "film's_strain_energy_eV": 6.66, "atoms_within_3.6_Å_of_the_guest_xyz": "O 0.76 -1.04 1.58; O 0.43 -1.69 -1.14; O -1.97 -0.82 0.47; O 1.96 1.66 1.45; P -2.72 -1.60 -0.56; O -0.52 2.49 2.02; O 3.27 -0.30 -0.02; P -0.20 -3.09 -1.17; Si 3.13 1.29 0.38; P 0.79 -1.78 2.90; Si 0.99 2.96 1.64; O -1.91 -2.67 -1.32; O -0.35 -3.52 0.41; O 2.75 2.07 -0.97"}, "highest_top": {"distance_from_the_lowest_site_Å": 4.5, "film's_bonds_changed_since_then": {"made": {"P–O": 1}}, "neighbours_Å": "none (the nearest is O at 2.68)", "guest's_Bader_charge_e": 0.21, "cell's_moment_μB": 0.0, "guest's_Hirshfeld_moment_μB": 0.06, "highest_filled_level": {"over_the_film's_valence_edge_eV": 5.0, "share_on_the_guest": 0.58}, "film's_strain_energy_eV": 0.38, "atoms_within_3.6_Å_of_the_guest_xyz": "O -1.34 -0.49 -2.27; O -1.59 -2.15 -0.25; O 0.10 -2.21 1.75; O 1.19 2.71 0.03; O 2.53 0.90 1.30; O 0.65 1.13 -2.72; Si -0.51 -3.09 0.54; Si -0.92 0.92 -2.94; O -2.30 0.23 2.32; Si -2.11 -1.80 -1.74; Si 2.63 1.99 0.13; O 2.90 1.32 -1.32; O 0.63 1.29 3.22; Si 2.06 0.62 2.82; O -1.70 2.14 -2.29"}, "hops": [{"top_eV": 0.72, "neighbours_at_the_top_Å": "O 2.09, O 2.12, O 2.19", "next_site_eV": 0.26, "neighbours_there_Å": "O 2.03, O 2.14, O 2.47", "guest_moves_Å": 1.1, "film's_largest_move_Å": 3.1, "lesser_sites_passed": 2}, {"top_eV": 2.19, "neighbours_at_the_top_Å": "O 1.93, O 2.51", "next_site_eV": 1.56, "neighbours_there_Å": "O 2.11", "guest_moves_Å": 2.9, "film's_largest_move_Å": 1.8, "lesser_sites_passed": 1}, {"top_eV": 3.03, "neighbours_at_the_top_Å": "O 2.24, O 2.56", "next_site_eV": 2.43, "neighbours_there_Å": "O 2.33, O 2.58, O 2.64", "guest_moves_Å": 1.0, "film's_largest_move_Å": 1.3}, {"top_eV": 2.58, "neighbours_at_the_top_Å": "O 2.31, O 2.49, O 2.60", "next_site_eV": 1.83, "neighbours_there_Å": "O 2.06, O 2.49, O 2.59, Si 2.70", "guest_moves_Å": 1.0, "film's_largest_move_Å": 1.0}, {"top_eV": 3.48, "neighbours_at_the_top_Å": "none (the nearest is O at 2.68)", "next_site_eV": 1.74, "neighbours_there_Å": "O 2.51", "guest_moves_Å": 4.7, "film's_largest_move_Å": 1.0}, {"top_eV": 3.36, "neighbours_at_the_top_Å": "O 2.31, O 2.37, Si 2.57", "next_site_eV": 2.63, "neighbours_there_Å": "O 2.09, Si 2.63", "guest_moves_Å": 5.2, "film's_largest_move_Å": 1.1, "lesser_sites_passed": 2}], "film's_bonds_changed_at_the_end": {"broken": {"Si–O": 1}, "made": {"P–O": 1}}, "lasting_change_in_the_film_eV": 0.0}}, "cell 2": {"search": "7 paths that a learned potential proposed, 648 pulls (189 of them drawing together atoms of the film that had lost a bond) and 16 bands met 251 sites and 56 converged saddles, in 27,766 force calls, of which the last 7,448 gained little or nothing.", "barrier_eV": {"r²SCAN": 3.07, "r²SCAN+rVV10": 3.06, "PBEsol": 2.7, "HSE06": 2.97, "DD-PBE0": 3.18}, "r²SCAN": {"lowest_site": {"film's_bonds_changed": {"broken": {"P–O": 1}}, "neighbours_Å": "O 2.00, O 2.10, O 2.57", "guest's_Bader_charge_e": 1.47, "cell's_moment_μB": 0, "highest_filled_level": {"over_the_film's_valence_edge_eV": 1.67, "share_on_the_guest": 0.08}, "lowest_empty_level": {"over_the_film's_valence_edge_eV": 5.7, "share_on_the_guest": 0.49}, "film's_strain_energy_eV": 6.66, "atoms_within_3.6_Å_of_the_guest_xyz": "O 1.04 1.71 -0.04; O 0.78 -0.24 -1.94; O -1.52 0.51 -2.01; O 2.39 -1.12 0.31; P -0.19 0.25 -3.05; O 0.76 -2.99 -0.92; Si 0.62 3.23 -0.04; Si 2.28 -2.54 -0.55; O 2.37 -0.04 2.70"}, "highest_top": {"distance_from_the_lowest_site_Å": 5.2, "film's_bonds_changed_since_then": {"broken": {"Si–O": 2}, "made": {"Si–Si": 1, "Si–O": 2}}, "neighbours_Å": "O 2.15, O 2.15", "guest's_Bader_charge_e": 1.53, "cell's_moment_μB": 0, "lowest_empty_level": {"over_the_film's_valence_edge_eV": 3.79, "share_on_the_guest": 0.68}, "film's_strain_energy_eV": 8.93, "atoms_within_3.6_Å_of_the_guest_xyz": "O 1.80 -0.75 -0.91; O 0.64 -1.86 0.89; P 1.80 -2.05 -0.09; O 0.42 2.89 0.50; O -2.48 1.08 -1.48; O 2.72 2.02 0.31; O -2.04 2.58 1.27"}, "hops": [{"top_eV": 1.95, "neighbours_at_the_top_Å": "O 1.95, O 2.04", "next_site_eV": 0.3, "neighbours_there_Å": "O 2.00, O 2.06, O 2.56", "guest_moves_Å": 3.0, "film's_largest_move_Å": 0.2}, {"top_eV": 1.59, "neighbours_at_the_top_Å": "O 2.04, O 2.40, O 2.52, O 2.58", "next_site_eV": 0.09, "neighbours_there_Å": "O 2.03, O 2.20, O 2.27", "guest_moves_Å": 3.4, "film's_largest_move_Å": 2.4, "lesser_sites_passed": 1}, {"top_eV": 3.07, "neighbours_at_the_top_Å": "O 2.15, O 2.15", "next_site_eV": 1.3, "neighbours_there_Å": "O 2.06, O 2.19, O 2.63", "guest_moves_Å": 3.9, "film's_largest_move_Å": 3.3, "lesser_sites_passed": 7}, {"top_eV": 2.93, "neighbours_at_the_top_Å": "O 2.06, O 2.33, O 2.41", "next_site_eV": 0.94, "neighbours_there_Å": "O 2.06, O 2.06", "guest_moves_Å": 2.8, "film's_largest_move_Å": 3.6, "lesser_sites_passed": 2}, {"top_eV": 2.36, "neighbours_at_the_top_Å": "O 2.02, O 2.04", "next_site_eV": 1.1, "neighbours_there_Å": "O 2.03, O 2.04", "guest_moves_Å": 0.1, "film's_largest_move_Å": 2.5}, {"top_eV": 2.46, "neighbours_at_the_top_Å": "O 1.85", "next_site_eV": 0.5, "neighbours_there_Å": "O 2.03, O 2.10, O 2.45", "guest_moves_Å": 3.9, "film's_largest_move_Å": 2.4, "lesser_sites_passed": 3}], "film's_bonds_changed_at_the_end": {"broken": {"Si–O": 5}, "made": {"Si–O": 5}}, "lasting_change_in_the_film_eV": 5.26}}, "cell 3": {"search": "8 paths that a learned potential proposed, 600 pulls (112 of them drawing together atoms of the film that had lost a bond) and 19 bands met 275 sites and 63 converged saddles, in 28,705 force calls, of which the last 7,526 gained little or nothing.", "barrier_eV": {"r²SCAN": 3.25, "r²SCAN+rVV10": 3.22, "PBEsol": 2.81, "HSE06": 3.26, "DD-PBE0": 3.48}, "r²SCAN": {"lowest_site": {"film's_bonds_changed": {"broken": {"P–O": 1}}, "neighbours_Å": "O 2.06, O 2.12, O 2.31", "guest's_Bader_charge_e": 1.48, "cell's_moment_μB": 0, "highest_filled_level": {"over_the_film's_valence_edge_eV": 1.62, "share_on_the_guest": 0.19}, "lowest_empty_level": {"over_the_film's_valence_edge_eV": 5.75, "share_on_the_guest": 0.47}, "film's_strain_energy_eV": 6.62, "atoms_within_3.6_Å_of_the_guest_xyz": "O 0.06 0.65 -1.95; O -2.02 -0.64 0.09; O -0.33 -2.13 -0.84; P -2.10 -2.05 -0.58; O 2.18 -2.07 -0.42; O 1.53 2.53 -0.94; Si 0.86 1.95 -2.35; O 1.74 1.81 1.96; O -0.20 0.58 3.15; Si 0.96 -3.11 -0.72; O -0.47 3.19 1.35"}, "highest_top": {"distance_from_the_lowest_site_Å": 3.4, "film's_bonds_changed_since_then": {"made": {"P–O": 1}}, "neighbours_Å": "O 1.89", "guest's_Bader_charge_e": 1.42, "cell's_moment_μB": 0, "lowest_empty_level": {"over_the_film's_valence_edge_eV": 4.84, "share_on_the_guest": 0.51}, "film's_strain_energy_eV": 6.56, "atoms_within_3.6_Å_of_the_guest_xyz": "O 0.92 -1.60 -0.38; O 0.29 -1.14 2.44; O -1.61 -1.96 1.02; O -2.33 -0.92 -1.27; O -2.36 1.73 0.24; O 0.08 1.46 -2.59; O -0.04 2.78 1.08; O 2.38 1.67 1.27; Si -2.90 -1.58 0.12; Si 1.52 2.92 0.66; Si -0.71 -2.41 2.28; O 1.64 2.82 -0.95; P 2.14 -2.51 -1.12; Si -1.55 3.09 0.64; O 2.65 -1.19 -2.08"}, "hops": [{"top_eV": 3.25, "neighbours_at_the_top_Å": "O 1.89", "next_site_eV": 1.45, "neighbours_there_Å": "O 2.02, P 2.68", "guest_moves_Å": 2.9, "film's_largest_move_Å": 3.4, "lesser_sites_passed": 2}, {"top_eV": 2.71, "neighbours_at_the_top_Å": "O 1.94, O 2.32, O 2.51", "next_site_eV": 1.84, "neighbours_there_Å": "O 2.00, O 2.06", "guest_moves_Å": 3.8, "film's_largest_move_Å": 3.1, "lesser_sites_passed": 3}, {"top_eV": 2.55, "neighbours_at_the_top_Å": "O 1.94, O 2.65", "next_site_eV": 1.81, "neighbours_there_Å": "O 1.89", "guest_moves_Å": 1.7, "film's_largest_move_Å": 1.9, "lesser_sites_passed": 1}, {"top_eV": 2.78, "neighbours_at_the_top_Å": "O 1.97, O 2.18", "next_site_eV": 1.79, "neighbours_there_Å": "O 2.01, O 2.02, O 2.51", "guest_moves_Å": 3.1, "film's_largest_move_Å": 2.8, "lesser_sites_passed": 2}, {"top_eV": 2.42, "top_is": "the highest point of a pull or a band, as no saddle converged", "neighbours_at_the_top_Å": "O 2.03, O 2.11, O 2.32", "next_site_eV": 0.26, "neighbours_there_Å": "O 2.03, O 2.03, O 2.62", "guest_moves_Å": 2.8, "film's_largest_move_Å": 0.9, "lesser_sites_passed": 2}, {"top_eV": 0.84, "neighbours_at_the_top_Å": "O 1.96, O 2.43", "next_site_eV": 0.54, "neighbours_there_Å": "O 1.94, O 2.26, O 2.53", "guest_moves_Å": 0.9, "film's_largest_move_Å": 1.2}], "film's_bonds_changed_at_the_end": {"broken": {"Si–O": 1, "P–O": 1}, "made": {"Si–O": 2, "P–O": 1}}, "lasting_change_in_the_film_eV": 4.93}}}, "doubts": ["Some of these results are doubtful; see the notes after them."], "notes_on_the_results": {"doubts": ["At the highest top in cell 1, the state in PBEsol, HSE06 and DD-PBE0 has a moment of about 2 μB, but the structure was found with 0.", "In cell 2 the guest leaves the film damaged, so a lower way probably exists, which may be a collective one.", "In cell 2 a clearly lower chain goes 9.5 Å, so the barrier depends much on the distance that is asked.", "At the highest top in cell 3, in r²SCAN, r²SCAN+rVV10, PBEsol and HSE06, an electron lies in the film, away from the guest.", "In cell 3 the guest leaves the film damaged, so a lower way probably exists, which may be a collective one."]}, "run_times": ["further relaxations at one charge, in r²SCAN at the searches' cutoff, in our DFT code, 3 runs (111 atoms): 2,700 to 3,352 s each on 8 vCPUs (Intel Xeon).", "a stretch of the search for hops, in r²SCAN at the searches' cutoff, in our DFT code, 14 runs (111 atoms): 3 to 9,089 s each on 16 vCPUs (AMD EPYC, AMD EPYC 9755, Intel Xeon, Intel Xeon 6975P-C).", "searches for saddles and their ends with a learned potential, and not DFT, 6 runs (111 atoms): 144 to 514 s each on one shared H100.", "saddles from proposed paths, in r²SCAN at the searches' cutoff, in our DFT code, 3 runs (111 atoms): 3,960 to 12,423 s each on 8 vCPUs (AMD EPYC, Intel Xeon).", "bands that could complete a lower chain, in r²SCAN at the searches' cutoff, in our DFT code, 3 runs (111 atoms): 58 to 94 s each on one H100.", "single points in r²SCAN, with the search for lower states, in our DFT code, 11 runs (110 to 111 atoms): 38 to 1,321 s each on 8 vCPUs (AMD EPYC 9755, Intel Xeon 6975P-C).", "single points in r²SCAN, then r²SCAN+rVV10, then PBEsol, with the search for lower states, in our DFT code, 8 runs (111 atoms): 114 to 475 s each on 8 vCPUs (AMD EPYC 9755).", "single points in HSE06, then DD-PBE0, with the search for lower states, in our DFT code, 8 runs (111 atoms): 27 to 42 s each on one H100.", "relaxations of the film with the guest taken out, in r²SCAN at the searches' cutoff, in our DFT code, 3 runs (110 atoms): 249 to 633 s each on 4 vCPUs (AMD EPYC 9755, Intel Xeon).", "a stretch of the search for hops, in r²SCAN at the searches' cutoff, in our DFT code (111 atoms): 822 s on one H100."]}